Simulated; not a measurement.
{"formula": "LaCrAl5", "space_group": "P4/mmm", "property": "relaxed structure and formation energy", "method": {"name": "r²SCAN", "program": "dft", "known_error": "On magnetic metals in our tests, it missed measured formation enthalpies by 0.08 eV per atom and volumes by 2% on average. Its competing phases and elements may have used any of our builds. Put on one zero, their energies agreed within 0.13 meV per atom in nine of ten, but about one magnetic run in fifty ended in another state."}, "notes": ["A learned potential took the relaxation's first steps, and DFT finished it. No distortion of lower symmetry was looked for, except any that an order of spins or orbitals brings, so the crystal may be unstable against one.", "The hull is built from a list of measured and predicted phases of these elements, in the same method. Most of those were relaxed by a learned potential and then loosely by DFT, which in a few left the potential's cell as it was.", "In our tests the cohesive energies of 22 transition metals missed by 0.4 eV per atom on average, and a compound carries its elements' errors in proportion.", "The states at the Fermi level are averaged over about 0.1 eV.", "A label such as Al1 counts that element's sites, in the structure's order.", "Our list of phases has no other structure of this formula, so none was compared.", "r²SCAN puts the magnetic metals Cr, Fe and Co too low in energy beside many of their compounds, so one that has been made can seem unstable, most of all where that element is among its competing phases. In our tests, the formation energies of CoSb, Co₂P, Zr₂Co, HfCo₂, FeGe, FeSi and Cr₃Si lay about 0.1 to 0.2 eV per atom above measured ones, but those of Pt's alloys with Cr or Fe (CrPt₃, FePt, FePt₃ and Fe₃Pt) lay about as far below.", "r²SCAN can give a metal moments that are too large, or that the real one lacks, and can choose the wrong order."], "structure": {"cell": {"a": 4.456, "c": 7.126}, "sites": [["La", "1a", 0, 0, 0], ["Cr", "1b", 0, 0, 0.5], ["Al", "1c", 0.5, 0.5, 0], ["Al", "4i", 0, 0.5, 0.3092]], "relaxed_in": "r²SCAN", "before_relaxation": {"source": "a guess, made by putting other elements into a known structure and scaling its cell", "space_group": "P4/mmm", "cell": {"a": 4.391, "c": 7.191}, "sites": [["La", "1a", 0, 0, 0], ["Cr", "1b", 0, 0, 0.5], ["Al", "1c", 0.5, 0.5, 0], ["Al", "4i", 0, 0.5, 0.314]]}}, "values": {"formation_energy_eV_per_atom": -0.172, "energy_above_hull_meV_per_atom": 193, "cohesive_energy_eV_per_atom": 3.8, "band_gap_eV": 0.0, "states_at_fermi_level_per_eV_per_atom": 0.41, "unenhanced_sommerfeld_coefficient_mJ_per_K2_per_mol_of_atoms": 0.97, "density_g_per_cm3": 3.82, "volume_Å3_per_atom": 20.21, "magnetic_order": "antiferromagnetic", "kind_of_order_is_decided_in_this_method": true, "net_moment_μB_per_formula_unit": 0.0, "dimensions_of_bonding": 3, "is_polar": false, "nearest_neighbours_Å": {"Cr–Al": 2.61, "Al–Al": 2.72, "La–Al": 3.13}, "neighbours": {"La": "12 Al (8 at 3.13 and 4 at 3.15 Å)", "Cr": "8 Al at 2.61 Å [cube]", "Al1": "8 Al at 3.13 Å and 4 La at 3.15 Å [cuboctahedron]", "Al2": "2 Cr at 2.61 Å, 7 Al (1 at 2.72, 2 at 3.13 and 4 at 3.15 Å) and 2 La at 3.13 Å"}, "shortest_distances_of_other_pairs_Å": {"La–Cr": 3.56}, "lowest_mixture_of_other_formulas": [{"formula": "LaAl3", "space_group": "P6_3/mmc", "share_of_atoms": 0.571, "formation_energy_eV_per_atom": -0.481, "structure_is_from": "the Materials Project"}, {"formula": "CrAl3", "space_group": "I4/mmm", "share_of_atoms": 0.286, "formation_energy_eV_per_atom": -0.201, "structure_is_from": "the Materials Project"}, {"formula": "CrAl", "space_group": "Pm-3m", "share_of_atoms": 0.143, "formation_energy_eV_per_atom": -0.232, "structure_is_by_analogy": true}], "energy_above_that_mixture_meV_per_atom": 193}, "notes_on_the_results": {"notes": ["The formation energy is relative to double hcp La, antiferromagnetic bcc Cr and fcc Al."]}, "run_times": {"relaxation_and_ground_state": ["The learned potential PET-OMat, first guess at the structure, which DFT may not use (7 atoms): 7 s on 4 vCPUs (AMD EPYC).", "r²SCAN single point, 10 runs: from 7 s (7 atoms, 216 k-points, light settings) to 17 s (7 atoms, 648 k-points, spin-polarised) on 4 vCPUs (AMD EPYC), summing to 2.0 min.", "r²SCAN single point, 5 runs (spin-polarised): from 7 s (14 atoms, 128 k-points, light settings) to 24 s (28 atoms, 162 k-points) on 16 vCPUs (AMD EPYC), summing to 68 s.", "r²SCAN relaxation, 8 runs (spin-polarised): from 9 s (7 atoms, 294 k-points, 5 steps) to 25 s (28 atoms, 162 k-points, 3 steps) on 16 vCPUs (AMD EPYC), summing to 1.9 min.", "r²SCAN single point with band energies (14 atoms, 324 k-points, bands at 102 k-points, spin-polarised): 14 s on 16 vCPUs (AMD EPYC).", "Together these used 60 vCPU-minutes."]}}